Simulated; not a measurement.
{"series": "Si on the Ga site of GaN in a stack of SiO₂ on the polar faces of GaN, by its depth at interface 1, the Ga face, (0001), of GaN under SiO₂", "what_changes": "its depth, and with it the local bonds and strain, and the potential of any built-in field, which in a glass is an accident of this small cell", "about": "These values are gathered from the members' own records, and the series may have further members that aren't given here. A pair of members is compared in the methods that have both. The methods disagree on it if two put it in opposite orders, each by more than any stated margin, and it's otherwise too close to tell if one is within that margin. Signs are counted likewise. A percentage is null where the mean size is within the margin. Agreement between methods doesn't show that they're right.", "quantities": [{"quantity": "the formation energy of charge +1, in eV, with atoms exchanged with their elements and the Fermi level at the valence edge of GaN", "methods_and_checks": ["Plane-wave PAW DFT, with waves that fade out about a cutoff of 510 eV and end at 561, the one k-point (¼, ¼, ¼) and 0.01 eV of Gaussian smearing. The meta-GGA r²SCAN and the screened hybrid HSE06 each relaxed all the atoms, at a fixed lattice. Each cell is a periodic stack of 200 to 350 atoms or so, and a charge's images are corrected for in a model of layered dielectrics. Each charge has the lowest form that a search found near that site with the charge kept at the defect. Where a level lies outside the stack's gap, one of its charges is only metastable, and may lie several eV over a form that gives its carrier to the bands. A layer's band edges are calculated apart, in the same functional on a k-mesh, and lined up by the potential at its inner atoms. They are the bulk material's, and lack a thin layer's confinement, though a monolayer's are those of the lone sheet. A crystal's have r²SCAN's shift from spin–orbit coupling, which nothing else has, and a glass's lie in the tails of its bands. Against 10 measured levels of dangling bonds at Si and SiC under SiO₂, HSE06 was 0.58 eV off on average (28% of the gap). That failed our check, as it did no better between like cases than predicting no change. On Si its +1/0 levels were on average 0.31 eV too low (28%), and its 0/−1 levels 0.13 eV too high (12%). On SiC those of a C adatom over a second-layer C, which may not be the measured centre, were 2.01 eV too high (62%). On the hollow site, which was tried afterwards, its +1/0 level was 0.43 eV too low (13%), and its 0/−1 level 0.92 eV too high (28%). Against 46 measured levels of main-group defects in bulk crystals, placed in the middle of such stacks' channels, HSE06 gave a value for 43, and was 0.13 eV off on average (7% of the gap). That missed our marks, but beat predicting no change between like cases. Against 24 measured levels of transition metals placed likewise, HSE06 was 0.18 eV off on average (13% of the gap). That passed our check. Against 9 measured levels in insulators, which are less surely assigned, HSE06 gave a value for 7, and was 0.54 eV off on average (8% of the insulator's calculated gap), mostly too low. That missed our marks, but beat predicting no change between like cases. Against 36 measured valence offsets at insulators, HSE06 was 0.73 eV off on average (36% of their size), mostly too low. That missed our marks, but beat predicting no change between like cases. HSE06's isotropic hyperfine couplings were a median of 22% from 9 measured ones. That missed our marks, but beat predicting no change between like cases."], "members": [{"member": "5.9 Å into the GaN from interface 1, the Ga face, (0001), of GaN under SiO₂ (at Ga87, which was bonded to four N)", "HSE06": -3.32, "HISS": -3.69, "r²SCAN": -2.71}, {"member": "3.3 Å into the GaN from interface 1, the Ga face, (0001), of GaN under SiO₂ (at Ga116, which was bonded to four N)", "HSE06": -3.15, "HISS": -3.53, "r²SCAN": -2.54}, {"member": "0.7 Å into the GaN from interface 1, the Ga face, (0001), of GaN under SiO₂ (at Ga147, which was bonded to three N and one O)", "note": "In HSE06 these atoms have left their sites in the clean stack, by up to 1.7 Å: in charge −1, O153 and O243. The energies and levels of such a charge include that rearrangement.", "HSE06": -3.56, "HISS": -3.96, "r²SCAN": -2.98}], "agreement": {"margin": 0.05, "all methods": {"on_each_member's_sign": {"agree": 3, "disagree": 0}, "on_each_pair's_order": {"agree": 3, "disagree": 0}}, "HISS against HSE06": {"on_each_member's_sign": {"agree": 3, "disagree": 0}, "on_each_pair's_order": {"agree": 3, "disagree": 0}, "mean_difference": -0.383, "mean_absolute_difference_as_percent_of_the_mean_size": 11.5, "mean_absolute_difference_in_changes_between_members_as_percent_of_their_mean_size": 7.3}, "r²SCAN against HSE06": {"on_each_member's_sign": {"agree": 3, "disagree": 0}, "on_each_pair's_order": {"agree": 3, "disagree": 0}, "mean_difference": 0.6, "mean_absolute_difference_as_percent_of_the_mean_size": 17.9, "mean_absolute_difference_in_changes_between_members_as_percent_of_their_mean_size": 7.3}}}, {"quantity": "the level +1/0, in eV over the valence edge of GaN", "methods_and_checks": ["Plane-wave PAW DFT, with waves that fade out about a cutoff of 510 eV and end at 561, the one k-point (¼, ¼, ¼) and 0.01 eV of Gaussian smearing. The meta-GGA r²SCAN and the screened hybrid HSE06 each relaxed all the atoms, at a fixed lattice. Each cell is a periodic stack of 200 to 350 atoms or so, and a charge's images are corrected for in a model of layered dielectrics. Each charge has the lowest form that a search found near that site with the charge kept at the defect. Where a level lies outside the stack's gap, one of its charges is only metastable, and may lie several eV over a form that gives its carrier to the bands. A layer's band edges are calculated apart, in the same functional on a k-mesh, and lined up by the potential at its inner atoms. They are the bulk material's, and lack a thin layer's confinement, though a monolayer's are those of the lone sheet. A crystal's have r²SCAN's shift from spin–orbit coupling, which nothing else has, and a glass's lie in the tails of its bands. Against 10 measured levels of dangling bonds at Si and SiC under SiO₂, HSE06 was 0.58 eV off on average (28% of the gap). That failed our check, as it did no better between like cases than predicting no change. On Si its +1/0 levels were on average 0.31 eV too low (28%), and its 0/−1 levels 0.13 eV too high (12%). On SiC those of a C adatom over a second-layer C, which may not be the measured centre, were 2.01 eV too high (62%). On the hollow site, which was tried afterwards, its +1/0 level was 0.43 eV too low (13%), and its 0/−1 level 0.92 eV too high (28%). Against 46 measured levels of main-group defects in bulk crystals, placed in the middle of such stacks' channels, HSE06 gave a value for 43, and was 0.13 eV off on average (7% of the gap). That missed our marks, but beat predicting no change between like cases. Against 24 measured levels of transition metals placed likewise, HSE06 was 0.18 eV off on average (13% of the gap). That passed our check. Against 9 measured levels in insulators, which are less surely assigned, HSE06 gave a value for 7, and was 0.54 eV off on average (8% of the insulator's calculated gap), mostly too low. That missed our marks, but beat predicting no change between like cases. Against 36 measured valence offsets at insulators, HSE06 was 0.73 eV off on average (36% of their size), mostly too low. That missed our marks, but beat predicting no change between like cases. HSE06's isotropic hyperfine couplings were a median of 22% from 9 measured ones. That missed our marks, but beat predicting no change between like cases."], "members": [{"member": "3.3 Å into the GaN from interface 1, the Ga face, (0001), of GaN under SiO₂ (at Ga116, which was bonded to four N)", "HSE06": 2.94, "HISS": 3.42, "TASK": 2.36, "r²SCAN": 2.24}, {"member": "0.7 Å into the GaN from interface 1, the Ga face, (0001), of GaN under SiO₂ (at Ga147, which was bonded to three N and one O)", "note": "In HSE06 these two charges are never the lowest together. In HSE06 these atoms have left their sites in the clean stack, by up to 1.7 Å: in charge −1, O153 and O243. The energies and levels of such a charge include that rearrangement.", "HSE06": 3.0, "HISS": 3.48, "TASK": 2.41, "r²SCAN": 2.31}], "agreement": {"margin": 0.05, "HISS against HSE06": {"on_each_member's_sign": {"agree": 2, "disagree": 0}, "on_each_pair's_order": {"agree": 1, "disagree": 0}, "mean_difference": 0.48, "mean_absolute_difference_as_percent_of_the_mean_size": 16.2, "mean_absolute_difference_in_changes_between_members_as_percent_of_their_mean_size": 0.0}, "TASK against HSE06": {"on_each_member's_sign": {"agree": 2, "disagree": 0}, "on_each_pair's_order": {"agree": 0, "disagree": 0, "too_close_to_tell": 1}, "mean_difference": -0.585, "mean_absolute_difference_as_percent_of_the_mean_size": 19.7, "mean_absolute_difference_in_changes_between_members_as_percent_of_their_mean_size": 16.7}, "r²SCAN against HSE06": {"on_each_member's_sign": {"agree": 2, "disagree": 0}, "on_each_pair's_order": {"agree": 1, "disagree": 0}, "mean_difference": -0.695, "mean_absolute_difference_as_percent_of_the_mean_size": 23.4, "mean_absolute_difference_in_changes_between_members_as_percent_of_their_mean_size": 16.7}}}, {"quantity": "the level 0/−1, in eV over the valence edge of GaN", "methods_and_checks": ["Plane-wave PAW DFT, with waves that fade out about a cutoff of 510 eV and end at 561, the one k-point (¼, ¼, ¼) and 0.01 eV of Gaussian smearing. The meta-GGA r²SCAN and the screened hybrid HSE06 each relaxed all the atoms, at a fixed lattice. Each cell is a periodic stack of 200 to 350 atoms or so, and a charge's images are corrected for in a model of layered dielectrics. Each charge has the lowest form that a search found near that site with the charge kept at the defect. Where a level lies outside the stack's gap, one of its charges is only metastable, and may lie several eV over a form that gives its carrier to the bands. A layer's band edges are calculated apart, in the same functional on a k-mesh, and lined up by the potential at its inner atoms. They are the bulk material's, and lack a thin layer's confinement, though a monolayer's are those of the lone sheet. A crystal's have r²SCAN's shift from spin–orbit coupling, which nothing else has, and a glass's lie in the tails of its bands. Against 10 measured levels of dangling bonds at Si and SiC under SiO₂, HSE06 was 0.58 eV off on average (28% of the gap). That failed our check, as it did no better between like cases than predicting no change. On Si its +1/0 levels were on average 0.31 eV too low (28%), and its 0/−1 levels 0.13 eV too high (12%). On SiC those of a C adatom over a second-layer C, which may not be the measured centre, were 2.01 eV too high (62%). On the hollow site, which was tried afterwards, its +1/0 level was 0.43 eV too low (13%), and its 0/−1 level 0.92 eV too high (28%). Against 46 measured levels of main-group defects in bulk crystals, placed in the middle of such stacks' channels, HSE06 gave a value for 43, and was 0.13 eV off on average (7% of the gap). That missed our marks, but beat predicting no change between like cases. Against 24 measured levels of transition metals placed likewise, HSE06 was 0.18 eV off on average (13% of the gap). That passed our check. Against 9 measured levels in insulators, which are less surely assigned, HSE06 gave a value for 7, and was 0.54 eV off on average (8% of the insulator's calculated gap), mostly too low. That missed our marks, but beat predicting no change between like cases. Against 36 measured valence offsets at insulators, HSE06 was 0.73 eV off on average (36% of their size), mostly too low. That missed our marks, but beat predicting no change between like cases. HSE06's isotropic hyperfine couplings were a median of 22% from 9 measured ones. That missed our marks, but beat predicting no change between like cases."], "members": [{"member": "3.3 Å into the GaN from interface 1, the Ga face, (0001), of GaN under SiO₂ (at Ga116, which was bonded to four N)", "HSE06": 3.6, "HISS": 4.17, "TASK": 3.35, "r²SCAN": 2.98}, {"member": "0.7 Å into the GaN from interface 1, the Ga face, (0001), of GaN under SiO₂ (at Ga147, which was bonded to three N and one O)", "note": "In HSE06 these two charges are never the lowest together. In HSE06 these atoms have left their sites in the clean stack, by up to 1.7 Å: in charge −1, O153 and O243. The energies and levels of such a charge include that rearrangement.", "HSE06": 2.73, "HISS": 3.24, "TASK": 2.12, "r²SCAN": 2.25}], "agreement": {"margin": 0.05, "HISS against HSE06": {"on_each_member's_sign": {"agree": 2, "disagree": 0}, "on_each_pair's_order": {"agree": 1, "disagree": 0}, "mean_difference": 0.54, "mean_absolute_difference_as_percent_of_the_mean_size": 17.1, "mean_absolute_difference_in_changes_between_members_as_percent_of_their_mean_size": 6.9}, "TASK against HSE06": {"on_each_member's_sign": {"agree": 2, "disagree": 0}, "on_each_pair's_order": {"agree": 1, "disagree": 0}, "mean_difference": -0.43, "mean_absolute_difference_as_percent_of_the_mean_size": 13.6, "mean_absolute_difference_in_changes_between_members_as_percent_of_their_mean_size": 41.4}, "r²SCAN against HSE06": {"on_each_member's_sign": {"agree": 2, "disagree": 0}, "on_each_pair's_order": {"agree": 1, "disagree": 0}, "mean_difference": -0.55, "mean_absolute_difference_as_percent_of_the_mean_size": 17.4, "mean_absolute_difference_in_changes_between_members_as_percent_of_their_mean_size": 16.1}}}, {"quantity": "the formation energy of charge 0, in eV, with atoms exchanged with their elements", "methods_and_checks": ["Plane-wave PAW DFT, with waves that fade out about a cutoff of 510 eV and end at 561, the one k-point (¼, ¼, ¼) and 0.01 eV of Gaussian smearing. The meta-GGA r²SCAN and the screened hybrid HSE06 each relaxed all the atoms, at a fixed lattice. Each cell is a periodic stack of 200 to 350 atoms or so, and a charge's images are corrected for in a model of layered dielectrics. Each charge has the lowest form that a search found near that site with the charge kept at the defect. Where a level lies outside the stack's gap, one of its charges is only metastable, and may lie several eV over a form that gives its carrier to the bands. A layer's band edges are calculated apart, in the same functional on a k-mesh, and lined up by the potential at its inner atoms. They are the bulk material's, and lack a thin layer's confinement, though a monolayer's are those of the lone sheet. A crystal's have r²SCAN's shift from spin–orbit coupling, which nothing else has, and a glass's lie in the tails of its bands. Against 10 measured levels of dangling bonds at Si and SiC under SiO₂, HSE06 was 0.58 eV off on average (28% of the gap). That failed our check, as it did no better between like cases than predicting no change. On Si its +1/0 levels were on average 0.31 eV too low (28%), and its 0/−1 levels 0.13 eV too high (12%). On SiC those of a C adatom over a second-layer C, which may not be the measured centre, were 2.01 eV too high (62%). On the hollow site, which was tried afterwards, its +1/0 level was 0.43 eV too low (13%), and its 0/−1 level 0.92 eV too high (28%). Against 46 measured levels of main-group defects in bulk crystals, placed in the middle of such stacks' channels, HSE06 gave a value for 43, and was 0.13 eV off on average (7% of the gap). That missed our marks, but beat predicting no change between like cases. Against 24 measured levels of transition metals placed likewise, HSE06 was 0.18 eV off on average (13% of the gap). That passed our check. Against 9 measured levels in insulators, which are less surely assigned, HSE06 gave a value for 7, and was 0.54 eV off on average (8% of the insulator's calculated gap), mostly too low. That missed our marks, but beat predicting no change between like cases. Against 36 measured valence offsets at insulators, HSE06 was 0.73 eV off on average (36% of their size), mostly too low. That missed our marks, but beat predicting no change between like cases. HSE06's isotropic hyperfine couplings were a median of 22% from 9 measured ones. That missed our marks, but beat predicting no change between like cases."], "members": [{"member": "3.3 Å into the GaN from interface 1, the Ga face, (0001), of GaN under SiO₂ (at Ga116, which was bonded to four N)", "HSE06": -0.2, "HISS": -0.11, "r²SCAN": -0.3}, {"member": "0.7 Å into the GaN from interface 1, the Ga face, (0001), of GaN under SiO₂ (at Ga147, which was bonded to three N and one O)", "note": "In HSE06 these atoms have left their sites in the clean stack, by up to 1.7 Å: in charge −1, O153 and O243. The energies and levels of such a charge include that rearrangement.", "HSE06": -0.57, "HISS": -0.48, "r²SCAN": -0.68}], "agreement": {"margin": 0.05, "all methods": {"on_each_member's_sign": {"agree": 2, "disagree": 0}, "on_each_pair's_order": {"agree": 1, "disagree": 0}}, "HISS against HSE06": {"on_each_member's_sign": {"agree": 2, "disagree": 0}, "on_each_pair's_order": {"agree": 1, "disagree": 0}, "mean_difference": 0.09, "mean_absolute_difference_as_percent_of_the_mean_size": 23.4, "mean_absolute_difference_in_changes_between_members_as_percent_of_their_mean_size": 0.0}, "r²SCAN against HSE06": {"on_each_member's_sign": {"agree": 2, "disagree": 0}, "on_each_pair's_order": {"agree": 1, "disagree": 0}, "mean_difference": -0.105, "mean_absolute_difference_as_percent_of_the_mean_size": 27.3, "mean_absolute_difference_in_changes_between_members_as_percent_of_their_mean_size": 2.7}}}, {"quantity": "the formation energy of charge −1, in eV, with atoms exchanged with their elements and the Fermi level at the valence edge of GaN", "methods_and_checks": ["Plane-wave PAW DFT, with waves that fade out about a cutoff of 510 eV and end at 561, the one k-point (¼, ¼, ¼) and 0.01 eV of Gaussian smearing. The meta-GGA r²SCAN and the screened hybrid HSE06 each relaxed all the atoms, at a fixed lattice. Each cell is a periodic stack of 200 to 350 atoms or so, and a charge's images are corrected for in a model of layered dielectrics. Each charge has the lowest form that a search found near that site with the charge kept at the defect. Where a level lies outside the stack's gap, one of its charges is only metastable, and may lie several eV over a form that gives its carrier to the bands. A layer's band edges are calculated apart, in the same functional on a k-mesh, and lined up by the potential at its inner atoms. They are the bulk material's, and lack a thin layer's confinement, though a monolayer's are those of the lone sheet. A crystal's have r²SCAN's shift from spin–orbit coupling, which nothing else has, and a glass's lie in the tails of its bands. Against 10 measured levels of dangling bonds at Si and SiC under SiO₂, HSE06 was 0.58 eV off on average (28% of the gap). That failed our check, as it did no better between like cases than predicting no change. On Si its +1/0 levels were on average 0.31 eV too low (28%), and its 0/−1 levels 0.13 eV too high (12%). On SiC those of a C adatom over a second-layer C, which may not be the measured centre, were 2.01 eV too high (62%). On the hollow site, which was tried afterwards, its +1/0 level was 0.43 eV too low (13%), and its 0/−1 level 0.92 eV too high (28%). Against 46 measured levels of main-group defects in bulk crystals, placed in the middle of such stacks' channels, HSE06 gave a value for 43, and was 0.13 eV off on average (7% of the gap). That missed our marks, but beat predicting no change between like cases. Against 24 measured levels of transition metals placed likewise, HSE06 was 0.18 eV off on average (13% of the gap). That passed our check. Against 9 measured levels in insulators, which are less surely assigned, HSE06 gave a value for 7, and was 0.54 eV off on average (8% of the insulator's calculated gap), mostly too low. That missed our marks, but beat predicting no change between like cases. Against 36 measured valence offsets at insulators, HSE06 was 0.73 eV off on average (36% of their size), mostly too low. That missed our marks, but beat predicting no change between like cases. HSE06's isotropic hyperfine couplings were a median of 22% from 9 measured ones. That missed our marks, but beat predicting no change between like cases."], "members": [{"member": "3.3 Å into the GaN from interface 1, the Ga face, (0001), of GaN under SiO₂ (at Ga116, which was bonded to four N)", "HSE06": 3.4, "HISS": 4.06, "r²SCAN": 2.68}, {"member": "0.7 Å into the GaN from interface 1, the Ga face, (0001), of GaN under SiO₂ (at Ga147, which was bonded to three N and one O)", "note": "In HSE06 these atoms have left their sites in the clean stack, by up to 1.7 Å: in charge −1, O153 and O243. The energies and levels of such a charge include that rearrangement.", "HSE06": 2.17, "HISS": 2.76, "r²SCAN": 1.57}], "agreement": {"margin": 0.05, "all methods": {"on_each_member's_sign": {"agree": 2, "disagree": 0}, "on_each_pair's_order": {"agree": 1, "disagree": 0}}, "HISS against HSE06": {"on_each_member's_sign": {"agree": 2, "disagree": 0}, "on_each_pair's_order": {"agree": 1, "disagree": 0}, "mean_difference": 0.625, "mean_absolute_difference_as_percent_of_the_mean_size": 22.4, "mean_absolute_difference_in_changes_between_members_as_percent_of_their_mean_size": 5.7}, "r²SCAN against HSE06": {"on_each_member's_sign": {"agree": 2, "disagree": 0}, "on_each_pair's_order": {"agree": 1, "disagree": 0}, "mean_difference": -0.66, "mean_absolute_difference_as_percent_of_the_mean_size": 23.7, "mean_absolute_difference_in_changes_between_members_as_percent_of_their_mean_size": 9.8}}}]}